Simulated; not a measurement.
{"formula": "Pd2ZrIn", "space_group": "Fm-3m", "property": "an error bar on a formation energy", "method": {"name": "BEEF-vdW's ensemble, starting from the crystal as relaxed in r²SCAN", "program": "VASP 6.6.1", "settings": {"compare": "elements"}, "run_in": "BEEF-vdW", "as_run": ["Energies in BEEF-vdW, by VASP. Each spread is one standard deviation over its ensemble of functionals, with the structures and densities held.", "The crystal was relaxed again in BEEF-vdW, without spin, as its ground state had no moments, and its volume grew by 3.9%."], "by_quantity": ["formation energy: BEEF-vdW, with its ensemble's spread"], "in_general": "The crystal, its elements and competing phases are relaxed in BEEF-vdW, which has an ensemble of variants (Wellendorff et al., 2012). All variants are GGAs with the same dispersion, so their spread misses shared errors. Of our 124 nonmagnetic compounds, 65% had a measured enthalpy within one spread. BEEF-vdW's formation enthalpies averaged 0.18 eV per atom too shallow for insulators, 0.12 for carbides, nitrides and borides, and about right for intermetallics. VASP gives the energies, their parts, forces and stresses, and ASE makes the ensemble's members from the parts. Our own scripts step the structures to their minima, take differences between phases, and work out the members' spread and shares."}, "notes": ["Energies in BEEF-vdW, by VASP. Each spread is one standard deviation over its ensemble of functionals, with the structures and densities held.", "It wasn't set against any competing phase."], "values": {"formation_energy_in_BEEF-vdW_in_eV_per_atom": -0.666, "spread_of_the_formation_energy_over_BEEF-vdW's_ensemble_in_eV_per_atom": 0.085}, "structure": {"cell": {"a": 6.581}, "sites": [["Pd", "8c", 0.25, 0.25, 0.25], ["Zr", "4a", 0, 0, 0], ["In", "4b", 0.5, 0.5, 0.5]], "relaxed_in": "r²SCAN", "starting_structure": "a calculated one from the Materials Cloud three-dimensional crystals database, as copied in the data set Massive Atomic Diversity"}, "notes_on_the_results": {"notes": ["The crystal was relaxed again in BEEF-vdW, without spin, as its ground state had no moments, and its volume grew by 3.9%.", "Formation energy: −0.666 eV per atom, with a spread of 0.085, from fcc Pd (space group Fm-3m, ferromagnetic in BEEF-vdW, unlike the real metal), hcp Zr (space group P6_3/mmc) and tetragonal In (space group I4/mmm)."], "on_the_method": {"uncertainty_of_the_calculation": {"formation energy": "0.09 eV per atom"}}}, "run_times": {"this_calculation": ["VASP, BEEF-vdW single point (4 atoms, 4×4×4 k-mesh, light settings): 17 s on 16 vCPUs (AMD EPYC).", "The learned potential PET-OMat, finite-difference Hessian to precondition DFT's relaxation, 2 runs (4 atoms): 9 to 10 s each on 4 vCPUs (Intel Xeon).", "VASP, BEEF-vdW relaxation, 2 runs (4 atoms): 87 s (7×7×7 k-mesh, 4 steps) and 2.6 min (12×12×12 k-mesh, 3 steps) on 16 vCPUs (AMD EPYC).", "VASP, BEEF-vdW single point with its error ensemble, 4 runs: from 24 s (1 atom, 16×16×16 k-mesh) to 59 s (4 atoms, 12×12×12 k-mesh) on 16 vCPUs (AMD EPYC), summing to 2.6 min.", "Together these used 1.9 vCPU-hours."]}}